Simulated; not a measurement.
{"material": "amorphous SiO₂/largely crystalline HfO₂ with an oxide layer of Tm, at 10.9×10¹⁴ cations/cm²", "family": "thinner and thicker dipole layers between amorphous silica and largely crystalline hafnia", "design": {"dopant": "Tm", "codopant": null, "share": 50, "cations": 12}, "added_cations_1e14_per_cm2": {"Tm": 10.88}, "method": "Learned potentials made this structure. NEP89 quenched the two films, and PET-MAD relaxed them, and then, with every mass set to 25 u, melted the middle of the stack at 5000 K, held it at 3200 K for 4.5 ps, cooled it to 1400 K in 9 ps and then to 100 K, and relaxed it. r²SCAN in our DFT code at 500 eV (PAW, Γ point, dipole correction) then relaxed it for up to 12 steps, towards 0.12 eV/Å. Atoms tagged 0 stayed where the potentials put them, and those tagged 2 moved as one body. The undoped stacks' and crystalline oxides' values were calculated beforehand in our DFT code, with the same PAW files. A threshold shift is the vacuum step of a blank, which is the same stack with a layer of HfO₂, less this stack's. The learned potential is poor for open 4f shells, so it melted Lu in place of Tm, and only the DFT relaxation tells the two apart. There Tm is trivalent, with its 4f electrons held in the core, so their levels are left out of the gap. The blank's layer has as many cations as this one. What HSE06 adds to the blank is taken from a blank with eight. No cell was tested for whether bonds still join the silica to the hafnia.", "check_against_measurements": "At this dose the method failed its check. With La, Al and Y, mean shifts from the blank were 0.37 V off, where predicting no shift gives 0.29, though the three came out in the measured order. From the stack with no layer, which wasn't the check's zero, they were 0.20 V off. The measured values were interpolated or scaled from other doses, and the other elements and quantities are unchecked at this one. No measured shift was compared for Tm.", "limits": "There is no silicon channel, gate metal or fixed charge, and the layer was put at the interface by hand. The potentials have no explicit long-range electrostatics. PET-MAD's energies favour large dipoles more than r²SCAN's do, so it probably exaggerates differences between layers. The slab's free faces can set its gap. The melt's height is fixed by an assumed volume for each oxide, which the added thickness mostly repeats.", "note": "This is one small glass. Its step scatters from glass to glass by 0.6 to 1.2 V, depending on the layer, so only the mean of many is a prediction. A state's shares are as our DFT code divides it among the atoms, and another division would give other shares.", "caution": "Some of these results are doubtful; see the notes after them.", "zero_of_the_shifts": "The blank only adds HfO₂ to HfO₂, which should shift nothing, yet its vacuum step lies 0.41 ± 0.05 V from that of the stack with no layer, for an unknown cause. So the zero of these shifts is unsure by about that much, and those from the blank were mostly more negative than the measured ones. This layer's mean shift is negative from the blank and positive from the stack with no layer, so the calculation doesn't show which way it moves a threshold.", "threshold_shift_of_all_cells_V": {"mean": -0.392, "standard_error": 0.08, "cells": 128, "mean_from_the_stack_with_no_layer": 0.018}, "r2SCAN": {"vacuum_step_hafnia_less_silica_eV": 0.53, "slab_gap_eV": 3.469, "highest_filled_state_shares": {"Si": 0.0, "O": 0.95, "Hf": 0.05, "Tm": 0.0}, "lowest_empty_state_shares": {"Si": 0.13, "O": 0.68, "Hf": 0.01, "Tm": 0.18}, "threshold_shift_V": -2.443, "largest_force_left_eV_per_angstrom": 0.078, "dopants": {"Tm": {"effective_coordination_number": 5.26, "oxygen_bond_angstrom": 2.225, "share_of_its_oxygens_on_Si": 0.33, "share_of_its_oxygens_on_Hf": 0.55}}, "Si_O_Si_bridges": 42, "oxygens_on_one_Si": 12, "O_O_bonds": 0}, "structure_from_the_learned_potentials": {"cell_angstrom": [10.5, 10.5, 30.0], "elements": "Si O Si O O O O O O Si O O O O Si Si O Si O Si O O O O Si O Si Si O O Si O O Si Si Si O O O Si O Si O O O Si Si Si Si O O O O O O O O O O O Si Si O O Si O O Si O O O O O O O Hf Hf O O Hf O O O Hf O O Hf O Hf O O Hf O Hf O O Hf Hf O O Hf O O Hf O O O O Hf Hf Hf O O O O O Hf O Hf O O O O O O O O Hf Hf O O O Hf Hf Hf O O O O O O Hf Hf O O Tm O O O O O Tm O O Tm Tm O Tm O O Tm O Tm O O O Tm Tm O Tm O Tm Tm O", "tags": "000101000011010100011110011110011111011001010010000110010001110111100011112121111121212121212111112212112121222211122122222112111221221212221222111111111111111111111111111111", "positions_angstrom": [[9.522, 5.212, 6.251], [1.116, 10.161, 7.462], [8.882, 2.516, 6.244], [1.517, 10.163, 12.146], [2.77, 6.05, 5.418], [6.551, 8.866, 15.316], [8.828, 3.955, 5.467], [6.67, 3.954, 8.817], [2.35, 8.626, 5.536], [1.227, 9.735, 5.872], [10.485, 4.659, 14.348], [9.326, 5.748, 12.296], [7.623, 1.512, 5.977], [4.533, 8.271, 9.926], [9.323, 7.994, 6.191], [3.4, 4.439, 9.014], [2.025, 3.406, 5.156], [4.542, 7.228, 8.702], [2.175, 1.933, 7.207], [2.626, 0.544, 11.307], [8.51, 1.219, 10.357], [0.134, 1.266, 8.931], [2.581, 2.106, 11.819], [5.944, 7.46, 7.883], [6.15, 8.318, 6.503], [4.011, 10.194, 11.628], [8.15, 4.602, 18.861], [0.028, 8.187, 9.116], [2.571, 0.655, 9.66], [8.635, 5.38, 7.619], [1.447, 2.0, 5.75], [5.654, 8.067, 12.318], [6.114, 1.97, 10.736], [7.18, 8.384, 11.737], [8.878, 6.101, 10.794], [1.971, 3.657, 11.646], [1.71, 0.561, 5.029], [4.276, 3.117, 9.302], [3.162, 7.686, 12.178], [3.375, 7.465, 5.987], [9.518, 6.581, 5.408], [7.209, 0.821, 11.257], [7.717, 8.217, 6.083], [4.302, 5.75, 9.33], [3.365, 7.484, 7.612], [2.111, 4.739, 6.132], [9.754, 4.294, 12.938], [8.258, 4.146, 8.594], [6.875, 0.624, 7.143], [3.033, 4.495, 7.428], [9.944, 7.774, 7.697], [8.067, 8.431, 13.067], [0.359, 3.537, 11.974], [5.924, 9.937, 6.595], [8.842, 2.826, 7.842], [9.687, 9.447, 9.729], [4.935, 7.755, 5.532], [0.576, 4.932, 6.631], [10.242, 9.147, 5.502], [1.54, 8.321, 9.563], [9.246, 0.406, 9.156], [5.798, 2.642, 9.265], [5.98, 1.523, 8.136], [10.114, 6.99, 10.228], [4.318, 8.578, 11.49], [8.774, 4.668, 10.042], [7.571, 7.07, 10.817], [1.67, 0.915, 8.359], [10.326, 1.927, 5.872], [8.086, 10.448, 7.988], [2.205, 4.271, 10.136], [9.992, 9.208, 15.112], [8.447, 3.672, 20.23], [5.54, 0.11, 17.225], [1.385, 4.764, 24.967], [5.13, 10.316, 19.475], [8.39, 6.209, 23.437], [1.374, 10.041, 17.438], [3.482, 9.622, 20.518], [7.0, 1.633, 17.31], [3.474, 0.959, 18.723], [1.112, 3.909, 20.155], [6.634, 2.374, 22.961], [10.124, 2.193, 20.743], [1.379, 2.321, 24.904], [2.058, 2.395, 16.823], [3.134, 3.616, 24.543], [1.196, 0.993, 21.253], [6.635, 3.623, 24.547], [9.614, 5.289, 18.654], [4.888, 10.015, 24.963], [3.275, 4.651, 20.159], [10.132, 7.616, 22.946], [2.918, 7.745, 20.833], [5.209, 0.944, 21.246], [1.572, 6.284, 21.364], [1.825, 0.128, 19.528], [4.632, 8.886, 16.074], [6.638, 10.343, 23.15], [8.391, 10.021, 24.961], [3.828, 1.462, 16.711], [3.138, 5.087, 23.151], [0.771, 6.619, 17.074], [6.568, 6.953, 20.649], [10.135, 10.342, 23.14], [10.231, 3.235, 16.578], [3.133, 2.366, 22.955], [7.747, 3.604, 17.634], [4.888, 0.958, 23.441], [10.138, 8.87, 24.529], [1.386, 0.955, 23.428], [10.127, 2.37, 22.95], [6.234, 4.619, 14.792], [6.685, 1.267, 19.254], [8.435, 1.326, 21.324], [8.386, 2.328, 24.913], [4.888, 6.206, 23.44], [8.364, 6.388, 21.328], [3.14, 8.869, 24.533], [6.648, 7.622, 22.955], [3.142, 7.615, 22.951], [3.14, 10.339, 23.143], [4.882, 4.767, 24.971], [6.24, 8.685, 19.89], [4.636, 6.424, 21.174], [1.388, 7.573, 24.899], [2.503, 4.967, 15.709], [0.153, 1.234, 16.842], [6.493, 2.426, 20.892], [8.398, 7.578, 24.912], [6.637, 5.094, 23.158], [0.78, 1.208, 14.871], [8.386, 0.962, 23.435], [1.387, 6.201, 23.433], [2.034, 8.007, 17.758], [4.881, 2.324, 24.917], [2.569, 8.147, 15.689], [4.893, 7.574, 24.91], [8.388, 4.772, 24.968], [10.137, 5.088, 23.147], [8.733, 0.624, 16.769], [6.643, 8.871, 24.539], [10.134, 3.618, 24.539], [1.389, 10.015, 24.954], [7.208, 0.918, 12.854], [1.144, 8.107, 11.648], [8.394, 3.529, 13.334], [6.976, 9.738, 10.865], [6.954, 5.679, 19.124], [2.595, 4.514, 12.866], [4.748, 6.849, 15.295], [2.84, 6.451, 14.164], [4.005, 8.64, 17.924], [0.156, 1.384, 18.961], [10.219, 5.597, 20.693], [6.711, 6.891, 14.419], [1.351, 8.634, 19.649], [8.478, 4.054, 15.52], [2.855, 6.567, 19.184], [8.346, 6.196, 15.492], [10.206, 7.094, 15.291], [4.996, 3.725, 20.574], [4.553, 4.568, 16.316], [7.187, 1.918, 15.279], [3.31, 4.281, 18.289], [5.28, 2.747, 17.176], [8.1, 10.211, 14.7], [6.086, 2.745, 13.794], [1.018, 7.458, 13.647], [1.83, 3.175, 14.712], [3.623, 10.462, 15.298], [1.165, 4.481, 17.654], [1.521, 9.755, 14.547], [4.051, 2.761, 14.913]]}, "structure_after_r2SCAN": {"cell_angstrom": [10.5, 10.5, 30.0], "elements": "Si O Si O O O O O O Si O O O O Si Si O Si O Si O O O O Si O Si Si O O Si O O Si Si Si O O O Si O Si O O O Si Si Si Si O O O O O O O O O O O Si Si O O Si O O Si O O O O O O O Hf Hf O O Hf O O O Hf O O Hf O Hf O O Hf O Hf O O Hf Hf O O Hf O O Hf O O O O Hf Hf Hf O O O O O Hf O Hf O O O O O O O O Hf Hf O O O Hf Hf Hf O O O O O O Hf Hf O O Tm O O O O O Tm O O Tm Tm O Tm O O Tm O Tm O O O Tm Tm O Tm O Tm Tm O", "tags": "000101000011010100011110011110011111011001010010000110010001110111100011112121111121212121212111112212112121222211122122222112111221221212221222111111111111111111111111111111", "positions_angstrom": [[9.522, 5.212, 6.251], [1.116, 10.161, 7.462], [8.882, 2.516, 6.244], [1.564, 10.209, 12.11], [2.77, 6.05, 5.418], [6.699, 8.909, 15.195], [8.828, 3.955, 5.467], [6.67, 3.954, 8.817], [2.35, 8.626, 5.536], [1.227, 9.735, 5.872], [10.518, 4.668, 14.219], [9.347, 5.815, 12.238], [7.623, 1.512, 5.977], [4.544, 8.321, 9.873], [9.323, 7.994, 6.191], [3.413, 4.449, 8.998], [2.025, 3.406, 5.156], [4.542, 7.228, 8.702], [2.175, 1.933, 7.207], [2.662, 0.59, 11.282], [8.526, 1.254, 10.323], [0.138, 1.274, 8.911], [2.608, 2.159, 11.754], [5.944, 7.46, 7.883], [6.15, 8.318, 6.503], [4.068, 10.268, 11.576], [8.27, 4.739, 18.689], [0.054, 8.199, 9.1], [2.591, 0.662, 9.634], [8.635, 5.38, 7.619], [1.447, 2.0, 5.75], [5.692, 8.129, 12.236], [6.124, 1.992, 10.726], [7.21, 8.427, 11.623], [8.876, 6.133, 10.737], [1.991, 3.701, 11.565], [1.71, 0.561, 5.029], [4.28, 3.127, 9.294], [3.176, 7.779, 12.106], [3.375, 7.465, 5.987], [9.518, 6.581, 5.408], [7.224, 0.834, 11.206], [7.717, 8.217, 6.083], [4.319, 5.755, 9.329], [3.365, 7.484, 7.612], [2.111, 4.739, 6.132], [9.783, 4.328, 12.813], [8.258, 4.146, 8.594], [6.875, 0.624, 7.143], [3.033, 4.495, 7.428], [9.944, 7.774, 7.697], [8.161, 8.475, 12.898], [0.38, 3.579, 11.845], [5.924, 9.937, 6.595], [8.842, 2.826, 7.842], [9.713, 9.46, 9.721], [4.935, 7.755, 5.532], [0.576, 4.932, 6.631], [10.242, 9.147, 5.502], [1.561, 8.327, 9.541], [9.254, 0.412, 9.146], [5.797, 2.648, 9.259], [5.98, 1.523, 8.136], [10.121, 6.995, 10.172], [4.345, 8.648, 11.436], [8.78, 4.676, 10.028], [7.56, 7.088, 10.711], [1.67, 0.915, 8.359], [10.326, 1.927, 5.872], [8.086, 10.448, 7.988], [2.18, 4.292, 10.047], [10.075, 9.226, 14.99], [8.562, 3.828, 20.062], [5.677, 0.213, 17.043], [1.556, 4.932, 24.762], [5.268, 10.459, 19.326], [8.561, 6.377, 23.232], [1.508, 10.139, 17.218], [3.624, 9.777, 20.353], [7.112, 1.723, 17.168], [3.61, 1.069, 18.537], [1.246, 4.082, 19.927], [6.804, 2.542, 22.756], [10.279, 2.357, 20.566], [1.55, 2.489, 24.7], [2.176, 2.473, 16.669], [3.305, 3.785, 24.339], [1.36, 1.16, 21.057], [6.806, 3.792, 24.343], [9.733, 5.407, 18.454], [5.059, 10.183, 24.759], [3.446, 4.812, 19.994], [10.303, 7.784, 22.742], [3.109, 7.89, 20.657], [5.358, 1.111, 21.064], [1.78, 6.409, 21.16], [1.969, 0.253, 19.36], [4.784, 8.982, 15.945], [6.809, 10.511, 22.946], [8.562, 10.189, 24.757], [3.948, 1.546, 16.535], [3.309, 5.256, 22.947], [0.935, 6.706, 16.982], [6.729, 7.114, 20.459], [10.306, 10.511, 22.935], [10.351, 3.309, 16.437], [3.304, 2.534, 22.751], [7.853, 3.71, 17.488], [5.059, 1.126, 23.237], [10.309, 9.038, 24.325], [1.557, 1.123, 23.224], [10.298, 2.538, 22.745], [6.316, 4.693, 14.601], [6.834, 1.386, 19.095], [8.604, 1.478, 21.122], [8.557, 2.496, 24.708], [5.059, 6.374, 23.236], [8.524, 6.557, 21.124], [3.31, 9.037, 24.329], [6.819, 7.79, 22.75], [3.313, 7.783, 22.746], [3.311, 10.507, 22.938], [5.053, 4.935, 24.767], [6.407, 8.841, 19.698], [4.806, 6.578, 20.975], [1.559, 7.741, 24.695], [2.591, 5.036, 15.573], [0.245, 1.322, 16.72], [6.659, 2.585, 20.706], [8.569, 7.746, 24.707], [6.808, 5.262, 22.953], [0.836, 1.277, 14.734], [8.557, 1.13, 23.23], [1.558, 6.369, 23.228], [2.199, 8.097, 17.62], [5.052, 2.492, 24.713], [2.738, 8.211, 15.567], [5.064, 7.742, 24.705], [8.558, 4.94, 24.764], [10.308, 5.256, 22.943], [8.835, 0.687, 16.625], [6.814, 9.039, 24.335], [10.304, 3.786, 24.335], [1.56, 10.183, 24.75], [7.249, 0.898, 12.792], [1.103, 8.151, 11.656], [8.426, 3.554, 13.151], [6.979, 9.775, 10.741], [7.089, 5.839, 18.92], [2.632, 4.591, 12.737], [4.878, 6.901, 15.216], [2.969, 6.521, 14.072], [4.157, 8.784, 17.787], [0.3, 1.506, 18.793], [10.383, 5.82, 20.478], [6.822, 6.917, 14.312], [1.509, 8.757, 19.484], [8.567, 4.069, 15.388], [3.052, 6.704, 18.988], [8.424, 6.216, 15.405], [10.284, 7.118, 15.249], [5.163, 3.889, 20.392], [4.65, 4.654, 16.183], [7.334, 2.044, 15.136], [3.459, 4.386, 18.134], [5.403, 2.827, 16.992], [8.224, 10.28, 14.613], [6.149, 2.808, 13.663], [1.11, 7.459, 13.611], [1.878, 3.236, 14.599], [3.755, 10.535, 15.141], [1.292, 4.537, 17.554], [1.621, 9.824, 14.529], [4.134, 2.843, 14.757]]}, "notes_on_the_results": {"known_limit": "Where our DFT code holds a lanthanide's 4f shell in the core, it uses pslibrary's PAW files with an added f projector. That projector was set by agreement with VASP, so a repeat in VASP isn't wholly independent. "}, "run_times": ["melt and quench of 2 cells with the learned potential PET-MAD, 64 runs (174 atoms): 3,238 to 5,021 s each on 4 vCPUs (AMD EPYC).", "r²SCAN relaxation in our DFT code, 128 runs (174 atoms): 156 to 1,093 s each on 16 vCPUs (AMD EPYC, Intel Xeon).", "HSE06 single point in our DFT code, 4 runs (174 atoms): 609 to 1,750 s each on 16 vCPUs (AMD EPYC, Intel Xeon)."]}